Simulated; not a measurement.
{"material": "amorphous SiO₂/largely crystalline HfO₂ with an oxide layer of In, at 3.6×10¹⁴ cations/cm²", "family": "thinner and thicker dipole layers between amorphous silica and largely crystalline hafnia", "design": {"dopant": "In", "codopant": null, "share": 50, "cations": 4}, "added_cations_1e14_per_cm2": {"In": 3.63}, "method": "Learned potentials made this structure. NEP89 quenched the two films, and PET-MAD relaxed them, and then, with every mass set to 25 u, melted the middle of the stack at 5000 K, held it at 3200 K for 4.5 ps, cooled it to 1400 K in 9 ps and then to 100 K, and relaxed it. r²SCAN at 500 eV (PAW, Γ point, dipole correction) then relaxed it for up to 12 steps, towards 0.12 eV/Å. Atoms tagged 0 stayed where the potentials put them, and those tagged 2 moved as one body. The undoped stacks' and crystalline oxides' values were calculated beforehand in the DFT code, with the same PAW files. A threshold shift is the vacuum step of a blank, which is the same stack with a layer of HfO₂, less this stack's. The blank's layer has as many cations as this one. What HSE06 adds to the blank is taken from a blank with eight. No cell was tested for whether bonds still join the silica to the hafnia.", "check_against_measurements": "At this dose the method failed its check. With La, Al and Y, mean shifts from the blank were 0.165 V off, where predicting no shift gives 0.166, though the three came out in the measured order. From the stack with no layer, which wasn't the check's zero, they were 0.05 V off. The measured values were interpolated or scaled from other doses, and the other elements and quantities are unchecked at this one. No measured shift was compared for In.", "limits": "There is no silicon channel, gate metal or fixed charge, and the layer was put at the interface by hand. The potentials have no explicit long-range electrostatics. PET-MAD's energies favour large dipoles more than r²SCAN's do, so it probably exaggerates differences between layers. The slab's free faces can set its gap. The melt's height is fixed by an assumed volume for each oxide, which the added thickness mostly repeats.", "note": "This is one small glass. Its step scatters from glass to glass by 0.6 to 1.2 V, depending on the layer, so only the mean of many is a prediction. A state's shares are as the DFT code divides it among the atoms, and another division would give other shares.", "zero_of_the_shifts": "The blank only adds HfO₂ to HfO₂, which should shift nothing, yet its vacuum step lies 0.21 ± 0.05 V from that of the stack with no layer, for an unknown cause. So the zero of these shifts is unsure by about that much, and those from the blank were mostly more negative than the measured ones. This layer's mean shift is negative from the blank and positive from the stack with no layer, so the calculation doesn't show which way it moves a threshold.", "threshold_shift_of_all_cells_V": {"mean": -0.152, "standard_error": 0.062, "cells": 127, "mean_from_the_stack_with_no_layer": 0.06}, "r2SCAN": {"vacuum_step_hafnia_less_silica_eV": -1.812, "slab_gap_eV": 3.65, "highest_filled_state_shares": {"O": 0.95, "Si": 0.02, "Hf": 0.0, "In": 0.02}, "lowest_empty_state_shares": {"O": 0.51, "Si": 0.03, "Hf": 0.14, "In": 0.32}, "threshold_shift_V": 0.41, "largest_force_left_eV_per_angstrom": 0.08, "dopants": {"In": {"effective_coordination_number": 3.79, "oxygen_bond_angstrom": 2.044, "share_of_its_oxygens_on_Si": 0.59, "share_of_its_oxygens_on_Hf": 0.59}}, "Si_O_Si_bridges": 40, "oxygens_on_one_Si": 16, "O_O_bonds": 0}, "structure_from_the_learned_potentials": {"cell_angstrom": [10.5, 10.5, 28.0], "elements": "O O O Si O Si Si Si Si O O O Si O O Si O O Si O Si O O Si O Si O Si O Si O O O O O Si O O Si O Si O O O O O O Si O O O O O O O Si O Si Si Si Si O Si O O O O O Si O O O O Hf O Hf Hf O O O O O O O O O Hf Hf O O O Hf O Hf O O O O Hf O Hf O O O Hf O Hf Hf O O O O Hf Hf Hf O Hf Hf O Hf O O O Hf Hf Hf O O O Hf O Hf O O O O O O O O Hf O O O O O In In O O O O In In", "tags": "1010011110010111110000110000100011111101010100100001000111101011010101002212212212222111212111222221221121112122122111121111221212211121211112221111111111", "positions_angstrom": [[3.03, 5.634, 10.042], [8.64, 5.703, 7.696], [2.306, 9.788, 9.303], [5.654, 4.928, 6.886], [6.681, 10.021, 8.995], [5.354, 0.285, 8.639], [0.576, 4.183, 12.218], [10.138, 9.486, 15.359], [1.748, 4.929, 9.431], [6.353, 4.644, 8.332], [8.553, 8.902, 7.577], [8.807, 1.892, 11.02], [1.719, 0.686, 8.677], [8.191, 10.307, 12.547], [6.044, 6.235, 11.158], [9.147, 0.329, 11.401], [4.652, 0.697, 10.026], [0.226, 0.268, 11.803], [2.967, 1.622, 6.107], [2.766, 3.223, 5.796], [8.082, 9.222, 9.075], [2.188, 3.916, 8.165], [7.439, 7.933, 9.886], [1.356, 1.363, 11.534], [8.873, 7.211, 5.548], [7.969, 4.474, 8.542], [9.904, 9.843, 5.536], [2.728, 4.519, 6.75], [9.459, 4.121, 12.384], [0.227, 0.651, 6.077], [0.451, 7.987, 6.918], [4.494, 1.259, 5.614], [4.61, 8.113, 9.85], [9.14, 10.002, 9.984], [8.101, 4.248, 10.138], [3.52, 8.764, 8.83], [1.387, 1.665, 9.924], [4.814, 9.431, 14.851], [8.563, 2.838, 6.154], [1.117, 2.648, 12.542], [8.208, 5.837, 6.125], [4.049, 3.081, 11.018], [2.876, 1.287, 7.702], [2.845, 0.853, 11.931], [8.455, 3.114, 7.768], [5.592, 3.574, 6.02], [1.178, 5.285, 13.226], [9.53, 8.482, 6.364], [0.432, 0.506, 7.693], [6.58, 5.996, 6.078], [1.726, 0.815, 5.415], [0.07, 8.028, 14.766], [4.114, 5.325, 7.011], [0.811, 6.047, 8.704], [7.326, 1.817, 5.739], [6.0, 7.801, 10.726], [5.294, 1.352, 12.493], [4.182, 1.528, 11.299], [4.553, 7.872, 15.312], [1.43, 6.865, 7.452], [5.963, 2.516, 13.503], [1.761, 5.754, 6.301], [8.35, 3.358, 11.502], [0.844, 4.324, 10.624], [8.563, 4.352, 5.469], [10.246, 0.308, 14.391], [5.712, 1.647, 7.853], [4.439, 9.703, 7.847], [5.797, 2.002, 6.282], [5.835, 8.695, 12.034], [2.737, 7.598, 8.082], [9.898, 2.016, 5.773], [8.285, 3.024, 20.771], [9.759, 10.023, 22.156], [0.842, 9.951, 16.437], [9.76, 3.023, 22.156], [1.921, 8.273, 21.053], [3.122, 7.624, 16.082], [0.554, 4.771, 22.524], [3.034, 6.523, 20.768], [1.752, 8.157, 18.948], [5.755, 6.525, 20.574], [8.613, 1.274, 22.584], [3.362, 4.773, 22.582], [8.283, 6.526, 20.772], [0.862, 2.866, 16.853], [2.828, 3.469, 17.278], [0.89, 6.217, 15.011], [0.554, 8.274, 22.526], [4.578, 6.679, 14.2], [5.754, 10.023, 20.575], [2.846, 6.63, 17.857], [8.398, 2.881, 17.472], [6.167, 6.598, 18.201], [0.508, 3.022, 20.568], [5.802, 1.273, 22.531], [3.036, 3.023, 20.768], [8.614, 8.275, 22.585], [4.508, 3.022, 22.158], [4.484, 5.301, 17.581], [7.172, 1.274, 21.06], [3.361, 1.274, 22.581], [2.188, 4.719, 18.774], [3.016, 1.911, 15.616], [7.173, 4.774, 21.058], [7.101, 1.22, 19.015], [10.12, 6.796, 18.613], [0.946, 10.034, 18.412], [0.505, 10.022, 20.569], [6.953, 8.438, 18.925], [0.506, 6.524, 20.569], [8.615, 4.776, 22.584], [4.609, 0.693, 16.142], [7.17, 8.275, 21.061], [1.924, 4.772, 21.053], [1.61, 1.416, 18.951], [8.597, 4.799, 16.775], [6.499, 2.963, 18.252], [3.405, 10.358, 17.523], [4.505, 10.023, 22.159], [9.699, 8.749, 18.549], [6.911, 4.787, 18.976], [8.689, 9.538, 16.11], [4.889, 5.148, 15.44], [1.922, 1.274, 21.052], [9.759, 6.524, 22.156], [6.231, 1.4, 14.692], [5.803, 4.772, 22.528], [6.647, 4.544, 16.331], [4.506, 6.522, 22.158], [5.758, 3.022, 20.574], [8.084, 9.988, 17.96], [5.752, 7.241, 16.274], [4.732, 2.506, 17.373], [3.361, 8.273, 22.58], [0.858, 6.562, 17.098], [0.554, 1.274, 22.524], [6.145, 10.36, 17.165], [8.296, 6.601, 17.607], [4.408, 7.651, 18.622], [10.297, 2.683, 18.547], [3.033, 10.024, 20.769], [8.282, 10.024, 20.772], [5.802, 8.273, 22.533], [9.691, 0.758, 18.347], [9.827, 5.126, 15.304], [4.748, 4.894, 10.661], [4.883, 9.629, 18.732], [5.051, 3.7, 14.082], [9.827, 4.711, 18.505], [2.752, 4.866, 15.858], [7.07, 3.208, 12.518], [6.358, 10.068, 13.352], [1.112, 1.421, 15.27]]}, "structure_after_r2SCAN": {"cell_angstrom": [10.5, 10.5, 28.0], "elements": "O O O Si O Si Si Si Si O O O Si O O Si O O Si O Si O O Si O Si O Si O Si O O O O O Si O O Si O Si O O O O O O Si O O O O O O O Si O Si Si Si Si O Si O O O O O Si O O O O Hf O Hf Hf O O O O O O O O O Hf Hf O O O Hf O Hf O O O O Hf O Hf O O O Hf O Hf Hf O O O O Hf Hf Hf O Hf Hf O Hf O O O Hf Hf Hf O O O Hf O Hf O O O O O O O O Hf O O O O O In In O O O O In In", "tags": "1010011110010111110000110000100011111101010100100001000111101011010101002212212212222111212111222221221121112122122111121111221212211121211112221111111111", "positions_angstrom": [[3.051, 5.646, 10.022], [8.64, 5.703, 7.696], [2.315, 9.786, 9.295], [5.654, 4.928, 6.886], [6.681, 10.021, 8.995], [5.354, 0.274, 8.615], [0.761, 4.156, 12.185], [10.656, 9.463, 15.122], [1.772, 4.934, 9.409], [6.353, 4.644, 8.332], [8.553, 8.902, 7.577], [9.074, 1.922, 10.986], [1.719, 0.686, 8.677], [8.439, 10.325, 12.523], [6.096, 6.214, 11.087], [9.328, 0.333, 11.323], [4.642, 0.673, 9.996], [0.408, 0.167, 11.644], [2.967, 1.622, 6.107], [2.766, 3.223, 5.796], [8.082, 9.222, 9.075], [2.188, 3.916, 8.165], [7.476, 7.912, 9.842], [1.493, 1.32, 11.509], [8.873, 7.211, 5.548], [7.969, 4.474, 8.542], [9.904, 9.843, 5.536], [2.728, 4.519, 6.75], [9.644, 4.163, 12.369], [0.227, 0.651, 6.077], [0.451, 7.987, 6.918], [4.494, 1.259, 5.614], [4.634, 8.088, 9.804], [9.167, 10.021, 9.924], [8.199, 4.255, 10.122], [3.529, 8.761, 8.815], [1.506, 1.693, 9.925], [5.156, 9.367, 14.698], [8.563, 2.838, 6.154], [1.224, 2.586, 12.565], [8.208, 5.837, 6.125], [4.15, 3.072, 11.028], [2.876, 1.287, 7.702], [2.975, 0.858, 11.98], [8.455, 3.114, 7.768], [5.592, 3.574, 6.02], [1.559, 5.22, 13.073], [9.53, 8.482, 6.364], [0.432, 0.506, 7.693], [6.58, 5.996, 6.078], [1.726, 0.815, 5.415], [0.605, 8.001, 14.549], [4.114, 5.325, 7.011], [0.811, 6.047, 8.704], [7.326, 1.817, 5.739], [6.033, 7.777, 10.659], [5.492, 1.32, 12.386], [4.294, 1.519, 11.287], [4.96, 7.79, 15.088], [1.43, 6.865, 7.452], [6.191, 2.46, 13.387], [1.761, 5.754, 6.301], [8.564, 3.377, 11.455], [0.929, 4.235, 10.584], [8.563, 4.352, 5.469], [10.694, 0.28, 14.157], [5.712, 1.647, 7.853], [4.443, 9.693, 7.82], [5.797, 2.002, 6.282], [5.903, 8.718, 11.93], [2.737, 7.598, 8.082], [9.898, 2.016, 5.773], [8.878, 2.969, 20.494], [10.351, 9.968, 21.878], [1.368, 9.944, 16.162], [10.353, 2.968, 21.878], [2.514, 8.218, 20.775], [3.554, 7.506, 15.886], [1.147, 4.716, 22.246], [3.627, 6.468, 20.491], [2.353, 8.137, 18.699], [6.348, 6.47, 20.297], [9.206, 1.219, 22.307], [3.955, 4.718, 22.305], [8.876, 6.471, 20.495], [1.304, 2.855, 16.577], [3.286, 3.329, 17.098], [1.429, 6.206, 14.847], [1.146, 8.219, 22.249], [4.956, 6.607, 13.973], [6.347, 9.968, 20.297], [3.352, 6.534, 17.686], [8.905, 2.803, 17.192], [6.7, 6.524, 17.934], [1.101, 2.967, 20.29], [6.395, 1.218, 22.254], [3.629, 2.968, 20.49], [9.207, 8.22, 22.307], [5.101, 2.967, 21.881], [5.013, 5.225, 17.39], [7.764, 1.22, 20.782], [3.954, 1.219, 22.304], [2.69, 4.642, 18.568], [3.45, 1.822, 15.44], [7.766, 4.719, 20.781], [7.663, 1.173, 18.748], [10.574, 6.731, 18.385], [1.586, 10.002, 18.107], [1.098, 9.967, 20.292], [7.516, 8.369, 18.665], [1.099, 6.469, 20.292], [9.208, 4.721, 22.306], [5.021, 0.62, 15.993], [7.762, 8.22, 20.784], [2.516, 4.717, 20.775], [2.205, 1.442, 18.638], [9.08, 4.727, 16.518], [7.009, 2.896, 17.982], [3.839, 10.243, 17.377], [5.098, 9.968, 21.882], [10.263, 8.695, 18.29], [7.47, 4.711, 18.698], [9.214, 9.485, 15.887], [5.316, 5.111, 15.263], [2.515, 1.219, 20.774], [10.352, 6.469, 21.878], [6.533, 1.362, 14.555], [6.396, 4.718, 22.251], [7.12, 4.472, 16.07], [5.099, 6.467, 21.881], [6.35, 2.968, 20.296], [8.65, 9.94, 17.724], [6.198, 7.171, 16.012], [5.192, 2.401, 17.206], [3.954, 8.218, 22.303], [1.362, 6.507, 16.931], [1.146, 1.219, 22.246], [6.632, 10.305, 16.936], [8.787, 6.544, 17.328], [4.96, 7.572, 18.371], [10.797, 2.63, 18.293], [3.626, 9.969, 20.491], [8.875, 9.969, 20.494], [6.394, 8.218, 22.256], [10.26, 0.703, 18.107], [10.353, 5.125, 15.122], [4.772, 4.898, 10.602], [5.429, 9.533, 18.49], [5.27, 3.626, 13.962], [10.291, 4.65, 18.258], [3.212, 4.8, 15.729], [7.29, 3.171, 12.442], [6.608, 10.028, 13.215], [1.532, 1.521, 14.902]]}, "run_times": ["melt and quench of 2 cells with the learned potential PET-MAD, 64 runs (154 atoms): 1,990 to 5,156 s each on 4 vCPUs (AMD EPYC, Intel Xeon).", "r²SCAN relaxation, 127 runs (154 atoms): 94 to 569 s each on 16 vCPUs (AMD EPYC, Intel Xeon).", "HSE06 single point, 4 runs (154 atoms): 332 to 412 s each on 16 vCPUs (AMD EPYC)."]}